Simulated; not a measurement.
{"formula": "Mn3Fe2Ge3O12", "space_group": "Ia-3d", "property": "orbital make-up of the electronic states", "method": {"name": "r²SCAN+U (U = 1.7 eV on Mn and 2.5 eV on Fe), with Löwdin's projections of the states", "program": "our DFT code", "known_error": "In our tests on eleven compounds of Cr to Ni, VASP's U, which acts on other orbitals than our DFT code's, gave the d states 1 to 9 points more of the valence edge, in one made the lowest empty state another band's, and moved the d states' centre up by up to 0.4 eV and the anion's p down by up to 0.6 in the five where those were compared, while another choice of orbitals often changes a share by 10 to 60% of itself."}, "notes": ["Our DFT code projects the states on free atoms' orbitals, made orthogonal by Löwdin's method, and our own script averages over energy, so counts and shares are approximate.", "A shell's centre is the mean energy of the middle 80% of its filled states, over all its element's atoms, and its marks are the means around their 10% and 90% points. Its count includes its share of the bonds, so a formally empty shell has one too.", "What a shell has below the lowest energy that is counted, as in the 2s bands of N, O and F, is left out, so its count can be short.", "Energies are from the valence-band top, and states are counted down to −12 eV, or −17 for Ge 4s. A shell may have gaps between its marks, so its centre is a mean and needn't be a level. Weight in a distant band can pull a mark far out, and the centre too.", "The U lowers the filled states of the shell that it acts on and raises the empty ones, so these figures depend on its size.", "The shares of the highest filled and the lowest empty state are means over any states that are degenerate with them. Those within 0.3 eV can differ, since a flatter band nearby can outweigh that state.", "The rest of the states lies in shells that aren't named, such as most elements' outer s, or in no orbital, as between the atoms. Most metals' empty p shells aren't projected on, so their neighbours' counts and shares take in part of that weight.", "The remaining notes are on the crystal's structure and ground state.", "In our tests on oxides, the gap in r²SCAN with a U missed measured ones by 0.5 eV on average, and was about as often too wide as too narrow.", "r²SCAN+U can choose the wrong magnetic order, or give one to a crystal that really has none."], "structure": {"cell": {"a": 12.104}, "sites": [["Mn", "24c", 0.125, 0, 0.25], ["Fe", "16a", 0, 0, 0], ["Ge", "24d", 0.375, 0, 0.25], ["O", "96h", 0.0304, 0.0544, 0.6539]], "relaxed_in": "r²SCAN+U (U = 1.7 eV on Mn and 2.5 eV on Fe)", "starting_structure": "a measured one from the Crystallography Open Database"}, "values": {"filled_shells": {"Mn 3d": {"electrons_per_atom": 5.1, "centre_eV": -2.01, "lower_mark_eV": -4.0, "upper_mark_eV": -0.3}, "Fe 3d": {"electrons_per_atom": 5.6, "centre_eV": -5.94, "lower_mark_eV": -7.4, "upper_mark_eV": -2.0}, "Ge 4s": {"electrons_per_atom": 0.5, "centre_eV": -7.68, "lower_mark_eV": -8.4, "upper_mark_eV": -4.9}, "Ge 4p": {"electrons_per_atom": 1.0, "centre_eV": -4.71, "lower_mark_eV": -6.4, "upper_mark_eV": -2.3}, "O 2p": {"electrons_per_atom": 5.1, "centre_eV": -3.18, "lower_mark_eV": -6.3, "upper_mark_eV": -0.9}}, "shares_within_0.3_eV_of_the_valence_band_top_percent": {"O 2p": 54, "Mn 3d": 41, "Fe 3d": 2, "Ge 4p": 1, "the rest": 2}, "shares_within_0.3_eV_of_the_conduction_band_bottom_percent": {"Fe 3d": 91, "O 2p": 4, "Ge 4s": 1, "Ge 4p": 1, "the rest": 2}, "shares_of_the_highest_filled_state_percent": {"O 2p": 57, "Mn 3d": 39, "Fe 3d": 2, "Ge 4p": 1, "the rest": 2}, "shares_of_the_lowest_empty_state_percent": {"Fe 3d": 88, "Ge 4s": 6, "O 2p": 2, "Mn 3d": 1, "the rest": 3}, "other_spins_edge_below_the_valence_band_top_eV": 0.26, "other_spins_edge_above_the_conduction_band_bottom_eV": 0.85, "top_and_bottom_have_opposite_spins": false}, "ground_state": {"method": "r²SCAN+U", "program": "our DFT code", "energy_above_hull_meV_per_atom": 16, "magnetic_order": "ferrimagnetic"}, "run_times": {"this_property": ["Our DFT code, r²SCAN+U single point with density of states (80 atoms, 3×3×3 k-mesh, 7×7×7 k-mesh for the density of states, spin-polarised): 7.3 min on 16 vCPUs (AMD EPYC)."]}}